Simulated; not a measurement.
{"formula": "Mg2HfPd3", "space_group": "Cmmm", "property": "orbital make-up of the electronic states", "method": {"name": "r²SCAN, with Löwdin's projections of the states", "program": "our DFT code", "known_error": "In our tests on 61 crystals, our DFT code and VASP agreed within 0.05 eV on a centre and 1 point on a share nine times in ten, but another choice of orbitals often changes a share by 10 to 60% of itself, and typically moves a centre by 0.1 eV, or by 0.3 for an early metal's d and 0.7 for a metal's p."}, "notes": ["Our DFT code projects the states on free atoms' orbitals, made orthogonal by Löwdin's method, and our own script averages over energy, so counts and shares are approximate.", "A shell's centre is the mean energy of the middle 80% of its filled states, over all its element's atoms, and its marks are the means around their 10% and 90% points. Its count includes its share of the bonds, so a formally empty shell has one too.", "Energies are from the Fermi level, and states are counted down to −12 eV, or −17 for Hf 5d. A shell may have gaps between its marks, so its centre is a mean and needn't be a level. Weight in a distant band can pull a mark far out, and the centre too.", "Densities of states are of both spins, and are converged to about 5%, except beside narrow peaks and in dips. Those at the Fermi level are averaged over about 0.1 eV, so beside a steep edge they take in its tail.", "These states are calculated without spin–orbit coupling, which would split Hf 5d."], "caution": "Some of these results are doubtful; see the notes after them.", "structure": {"cell": {"a": 4.617, "b": 13.839, "c": 3.151}, "sites": [["Mg", "4i", 0, 0.3303, 0], ["Hf", "2a", 0, 0, 0], ["Pd", "2c", 0.5, 0, 0.5], ["Pd", "4j", 0, 0.1617, 0.5]], "relaxed_in": "r²SCAN", "starting_structure": "a calculated one, made by putting other elements into a structure from the Materials Project or the Crystallography Open Database and relaxing it with the learned potential PET-OMat"}, "values": {"filled_shells": {"Hf 5d": {"electrons_per_atom": 3.0, "centre_eV": -3.07, "lower_mark_eV": -5.2, "upper_mark_eV": -0.4}, "Pd 4d": {"electrons_per_atom": 9.4, "centre_eV": -3.64, "lower_mark_eV": -4.9, "upper_mark_eV": -2.4}}, "states_at_the_fermi_level_per_eV_per_atom": 0.41, "mean_states_per_eV_per_atom_in_ranges_from_the_fermi_level": {"−1.5 to 0 eV": 0.38, "−0.3 to 0 eV": 0.45, "0 to 0.3 eV": 0.41, "0 to 1.5 eV": 0.53}, "shares_at_the_fermi_level_percent": {"Hf 5d": 35, "Pd 4d": 22, "the rest": 43}, "states_at_the_fermi_level_per_eV_per_atom_of_its_element": {"Hf 5d": 0.85, "Pd 4d": 0.18}}, "ground_state": {"method": "r²SCAN", "program": "our DFT code", "energy_above_hull_meV_per_atom": 17, "magnetic_order": "none"}, "notes_on_the_results": {"notes": ["Within 1.5 eV of the Fermi level the density of states, per eV and atom and averaged over about 0.1 eV, is highest (0.71) at +1.40 eV. Within 1.5 eV of the Fermi level it is lowest (0.25) at the lower end of that range.", "The rest of the states lies in shells that aren't named, such as most elements' outer s, or in no orbital, as between the atoms. At the Fermi level it is so large that the named shells are a poor description. Most metals' empty p shells aren't projected on, so their neighbours' counts and shares take in part of that weight.", "The remaining notes are on the crystal's structure and ground state.", "The crystal lies 17 meV per atom above another structure of this formula, one built by analogy with a form of Mg₂Pd₃Zn, in space group Cmmm too but with its atoms arranged differently."]}, "run_times": {"this_property": ["Our DFT code, r²SCAN single point with density of states (6 atoms, 704 k-points, 4,725-point k-mesh for the density of states): 25 s on 16 vCPUs (AMD EPYC)."]}}